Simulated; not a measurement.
{"series": "The In–Ir system: Hall coefficients", "what_changes": "the structure, and the share of Ir where the formulas differ", "about": "These values are gathered from the members' own records, and the series may have further members that aren't given here. A pair of members is compared in the methods that have both. The methods disagree on it if two put it in opposite orders, each by more than any stated margin, and it's otherwise too close to tell if one is within that margin. Signs are counted likewise. A percentage is null where the mean size is within the margin. Agreement between methods doesn't show that they're right.", "quantities": [{"quantity": "the mean weak-field Hall coefficient at 295 K, for equal mean free paths, in 1e-10 m³/C", "methods_and_checks": ["Plane-wave PAW DFT, on perfect crystals at zero pressure, some of which may really be disordered, or stable only at another pressure or temperature. The main method is r²SCAN. Every method takes the main one's 0 K lattice. The transport is semiclassical, and the scattering isn't calculated: all states are assumed to have equal paths. The mean is a third of the Hall tensor's trace, and is negative for electrons. Our Hall coefficients missed their lab check, which was fixed beforehand for equal paths. In 15 nonmagnetic compounds at room temperature, two of them silicides and none an aluminide, the main method's differed from the measured ones by a median 59%, with one sign wrong, and 5 of 14 elements' signs were wrong too. For equal times the compounds' differed by 57%, with no sign wrong. With the phonons' own scattering they differed by 39%, with no sign wrong, in the 14 that gave a value. Most of the measurements are of films or were read off figures, and three doubtful ones were left out. Other studies of three of our worst misses, which we looked for only afterwards, differ from those used by up to tenfold and lie nearer to ours, so these figures may overstate our errors up to twofold."], "members": [{"member": "IrIn3 (P4_2/mnm)", "note": "The mean Hall coefficient's sign depends on the scattering: r²SCAN's for equal paths is the opposite of that for equal times, and so may be wrong. In r²SCAN its bands' parts of the mean Hall coefficient for equal paths nearly cancel, so unequal scattering could change even its sign.", "r²SCAN": 2.04, "PBEsol": 2.21, "LAK": 3.0, "HSE06": 3.23, "r²SCAN with spin–orbit coupling": 0.705}, {"member": "IrIn3 (Pnma)", "note": "In HSE06 the program warned of a possible lower state, with a gap or unpaired spins, though true metals can get that warning too. None was searched for. In r²SCAN its bands' parts of the mean Hall coefficient for equal paths nearly cancel, so unequal scattering could change even its sign.", "r²SCAN": 2.03, "PBEsol": 1.97, "LAK": 2.01, "HSE06": 2.1, "r²SCAN with spin–orbit coupling": 2.46}, {"member": "IrIn2 (Fddd)", "note": "In HSE06 the program warned of a possible lower state, with a gap or unpaired spins, though true metals can get that warning too. None was searched for. In r²SCAN its bands' parts of the mean Hall coefficient for equal paths nearly cancel, so unequal scattering could change even its sign.", "r²SCAN": 1.15, "PBEsol": 1.16, "LAK": 1.06, "HSE06": 1.08, "r²SCAN with spin–orbit coupling": 0.993}], "agreement": {"margin": 0.05, "all methods": {"on_each_member's_sign": {"agree": 3, "disagree": 0}, "on_each_pair's_order": {"agree": 1, "disagree": 2}}, "PBEsol against r²SCAN": {"on_each_member's_sign": {"agree": 3, "disagree": 0}, "on_each_pair's_order": {"agree": 2, "disagree": 0, "too_close_to_tell": 1}, "mean_difference": 0.04, "mean_absolute_difference_as_percent_of_the_mean_size": 4.6, "mean_absolute_difference_in_changes_between_members_as_percent_of_their_mean_size": 25.8}, "LAK against r²SCAN": {"on_each_member's_sign": {"agree": 3, "disagree": 0}, "on_each_pair's_order": {"agree": 2, "disagree": 0, "too_close_to_tell": 1}, "mean_difference": 0.283, "mean_absolute_difference_as_percent_of_the_mean_size": 20.5, "mean_absolute_difference_in_changes_between_members_as_percent_of_their_mean_size": 118.0}, "HSE06 against r²SCAN": {"on_each_member's_sign": {"agree": 3, "disagree": 0}, "on_each_pair's_order": {"agree": 2, "disagree": 0, "too_close_to_tell": 1}, "mean_difference": 0.397, "mean_absolute_difference_as_percent_of_the_mean_size": 25.5, "mean_absolute_difference_in_changes_between_members_as_percent_of_their_mean_size": 141.6}, "r²SCAN with spin–orbit coupling against r²SCAN": {"on_each_member's_sign": {"agree": 3, "disagree": 0}, "on_each_pair's_order": {"agree": 1, "disagree": 1, "too_close_to_tell": 1}, "mean_difference": -0.354, "mean_absolute_difference_as_percent_of_the_mean_size": 36.8, "mean_absolute_difference_in_changes_between_members_as_percent_of_their_mean_size": 198.3}}}, {"quantity": "the mean weak-field Hall coefficient at 295 K, for equal relaxation times, in 1e-10 m³/C", "methods_and_checks": ["Plane-wave PAW DFT, on perfect crystals at zero pressure, some of which may really be disordered, or stable only at another pressure or temperature. The main method is r²SCAN. Every method takes the main one's 0 K lattice. The transport is semiclassical, and the scattering isn't calculated: all states are assumed to have equal times. The mean is a third of the Hall tensor's trace, and is negative for electrons. Our Hall coefficients missed their lab check, which was fixed beforehand for equal paths. In 15 nonmagnetic compounds at room temperature, two of them silicides and none an aluminide, the main method's differed from the measured ones by a median 59%, with one sign wrong, and 5 of 14 elements' signs were wrong too. For equal times the compounds' differed by 57%, with no sign wrong. With the phonons' own scattering they differed by 39%, with no sign wrong, in the 14 that gave a value. Most of the measurements are of films or were read off figures, and three doubtful ones were left out. Other studies of three of our worst misses, which we looked for only afterwards, differ from those used by up to tenfold and lie nearer to ours, so these figures may overstate our errors up to twofold."], "members": [{"member": "IrIn3 (P4_2/mnm)", "note": "The mean Hall coefficient's sign depends on the scattering: r²SCAN's for equal paths is the opposite of that for equal times, and so may be wrong. In r²SCAN its bands' parts of the mean Hall coefficient for equal paths nearly cancel, so unequal scattering could change even its sign.", "r²SCAN": -8.39, "PBEsol": -7.8, "LAK": -9.56, "HSE06": -4.98, "r²SCAN with spin–orbit coupling": -10.2}, {"member": "IrIn3 (Pnma)", "note": "In HSE06 the program warned of a possible lower state, with a gap or unpaired spins, though true metals can get that warning too. None was searched for. In r²SCAN its bands' parts of the mean Hall coefficient for equal paths nearly cancel, so unequal scattering could change even its sign.", "r²SCAN": 3.53, "PBEsol": 3.33, "LAK": 3.59, "HSE06": 3.8, "r²SCAN with spin–orbit coupling": 5.03}, {"member": "IrIn2 (Fddd)", "note": "In HSE06 the program warned of a possible lower state, with a gap or unpaired spins, though true metals can get that warning too. None was searched for. In r²SCAN its bands' parts of the mean Hall coefficient for equal paths nearly cancel, so unequal scattering could change even its sign.", "r²SCAN": 0.96, "PBEsol": 0.98, "LAK": 1.17, "HSE06": 1.14, "r²SCAN with spin–orbit coupling": 2.45}], "agreement": {"margin": 0.05, "all methods": {"on_each_member's_sign": {"agree": 3, "disagree": 0}, "on_each_pair's_order": {"agree": 3, "disagree": 0}}, "PBEsol against r²SCAN": {"on_each_member's_sign": {"agree": 3, "disagree": 0}, "on_each_pair's_order": {"agree": 3, "disagree": 0}, "mean_difference": 0.137, "mean_absolute_difference_as_percent_of_the_mean_size": 6.3, "mean_absolute_difference_in_changes_between_members_as_percent_of_their_mean_size": 6.6}, "LAK against r²SCAN": {"on_each_member's_sign": {"agree": 3, "disagree": 0}, "on_each_pair's_order": {"agree": 3, "disagree": 0}, "mean_difference": -0.3, "mean_absolute_difference_as_percent_of_the_mean_size": 11.2, "mean_absolute_difference_in_changes_between_members_as_percent_of_their_mean_size": 11.6}, "HSE06 against r²SCAN": {"on_each_member's_sign": {"agree": 3, "disagree": 0}, "on_each_pair's_order": {"agree": 3, "disagree": 0}, "mean_difference": 1.29, "mean_absolute_difference_as_percent_of_the_mean_size": 30.0, "mean_absolute_difference_in_changes_between_members_as_percent_of_their_mean_size": 27.1}, "r²SCAN with spin–orbit coupling against r²SCAN": {"on_each_member's_sign": {"agree": 3, "disagree": 0}, "on_each_pair's_order": {"agree": 3, "disagree": 0}, "mean_difference": 0.393, "mean_absolute_difference_as_percent_of_the_mean_size": 37.3, "mean_absolute_difference_in_changes_between_members_as_percent_of_their_mean_size": 27.8}}}, {"quantity": "the transverse magnetoresistance at 295 K, in 10 T and for a path of 10 nm, in %", "methods_and_checks": ["Plane-wave PAW DFT, on perfect crystals at zero pressure, some of which may really be disordered, or stable only at another pressure or temperature. The main method is r²SCAN. Every method takes the main one's 0 K lattice. The transport is semiclassical, and the scattering isn't calculated: all states are assumed to have equal paths. It's a mean over three axes at right angles, and has no lab check."], "members": [{"member": "IrIn3 (P4_2/mnm)", "r²SCAN": 3.1, "PBEsol": 2.9, "LAK": 3.2, "HSE06": 3.1, "r²SCAN with spin–orbit coupling": 3.0}, {"member": "IrIn3 (Pnma)", "note": "In HSE06 the program warned of a possible lower state, with a gap or unpaired spins, though true metals can get that warning too. None was searched for.", "r²SCAN": 3.3, "PBEsol": 3.5, "LAK": 3.1, "HSE06": 3.2, "r²SCAN with spin–orbit coupling": 3.9}, {"member": "IrIn2 (Fddd)", "note": "In HSE06 the program warned of a possible lower state, with a gap or unpaired spins, though true metals can get that warning too. None was searched for.", "r²SCAN": 3.6, "PBEsol": 3.6, "LAK": 3.6, "HSE06": 3.6, "r²SCAN with spin–orbit coupling": 2.9}], "agreement": {"margin": 0.01, "all methods": {"on_each_member's_sign": {"agree": 3, "disagree": 0}, "on_each_pair's_order": {"agree": 0, "disagree": 3}}, "PBEsol against r²SCAN": {"on_each_member's_sign": {"agree": 3, "disagree": 0}, "on_each_pair's_order": {"agree": 3, "disagree": 0}, "mean_difference": 0.0, "mean_absolute_difference_as_percent_of_the_mean_size": 4.0, "mean_absolute_difference_in_changes_between_members_as_percent_of_their_mean_size": 80.0}, "LAK against r²SCAN": {"on_each_member's_sign": {"agree": 3, "disagree": 0}, "on_each_pair's_order": {"agree": 2, "disagree": 1}, "mean_difference": -0.0333, "mean_absolute_difference_as_percent_of_the_mean_size": 3.0, "mean_absolute_difference_in_changes_between_members_as_percent_of_their_mean_size": 60.0}, "HSE06 against r²SCAN": {"on_each_member's_sign": {"agree": 3, "disagree": 0}, "on_each_pair's_order": {"agree": 3, "disagree": 0}, "mean_difference": -0.0333, "mean_absolute_difference_as_percent_of_the_mean_size": 1.0, "mean_absolute_difference_in_changes_between_members_as_percent_of_their_mean_size": 20.0}, "r²SCAN with spin–orbit coupling against r²SCAN": {"on_each_member's_sign": {"agree": 3, "disagree": 0}, "on_each_pair's_order": {"agree": 1, "disagree": 2}, "mean_difference": -0.0667, "mean_absolute_difference_as_percent_of_the_mean_size": 14.0, "mean_absolute_difference_in_changes_between_members_as_percent_of_their_mean_size": 260.0}}}]}